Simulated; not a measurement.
{"material": "amorphous Mg₀.₈Ti₀.₂O₀.₈₇N₀.₂₂ on GaSb", "family": "amorphous insulators on silicon, germanium and other cubic channels", "design": {"channel": "GaSb", "host": "Mg", "guest": "Ti", "share": 0.2, "nitrogen": 0.2}, "what": "one cell of amorphous Mg₀.₈Ti₀.₂O₀.₈₇N₀.₂₂", "formula": "Mg48Ti12N12O54", "method": "Quenched from the melt with the learned potential PET-MAD, which also gave the vibrations, and relaxed with its cell in r²SCAN (our DFT code). The gap with vibrations is from one snapshot, so its difference from the gap at rest is noisy. A gap is at Γ. It passes over one filled level for every 20 anions, and up to as many empty ones that are spread over fewer than ten atoms. The optical permittivity is from r²SCAN in VASP.", "check_against_measurements": {"summary": "This method failed its check, against internal photoemission from one group on 12 channels and photoemission from seven groups on silicon. Between channels, a change in the insulator's conduction edge over the channel's valence edge was 0.68 eV off (root mean square), where 0.5 was allowed and predicting no change gives 0.70. A change of insulator was 0.69 eV off for electrons, against 0.64, and 0.87 for holes, against 0.92. Without silica, both were about twice as far off as predicting no change. Against internal photoemission, the conduction edges of insulators other than silica lay 0.5 eV too low on silicon, on average, and 0.5 eV too high on germanium. Barriers for holes were 0.7 eV too high on average, and Al₂O₃'s and HfO₂'s on silicon 0.9 to 2.3 eV too high. Nine of the alloy channels weren't compared, SiGe among them. The channel's gap, which the barrier for electrons subtracts, is unchecked, as are the density, the permittivity and the bonds.", "properties": {}}, "caveats": ["By our own rule, a cell is partly crystallised if its cations' strongest Bragg peak is over half a perfect crystal's. Glassy ones have 0.15 to 0.4 of it, and some lie between.", "The hybrid's gaps of these glasses can miss those of real films by about 2 eV either way. Silica's is 9.9 eV against a measured 8.9 (Afanas'ev and Stesmans, 2000)."], "quench_ps": 14.7, "partly_crystallised": true, "density_g_cm3": 3.425, "optical_permittivity_zz": 3.851, "gap_ev": {"r2scan": 3.351, "hse06": 4.496, "dielectric_dependent_pbe0": 5.339, "dielectric_dependent_pbe0_with_vibrations": 4.597}, "cations": {"Mg": {"anions_around": 5.396, "median_bond_angstrom": 2.107}, "Ti": {"anions_around": 5.75, "median_bond_angstrom": 2.01}}, "largest_force_left_ev_angstrom": 0.991, "structure_from_learned_potential": {"lattice_angstrom": [[11.231, 0.0, 0.0], [0.0, 11.231, 0.0], [0.0, 0.0, 11.231]], "sites_fractional": [["Mg", 0.4069, 0.878, 0.3592], ["Mg", 0.7873, 0.7613, 0.4381], ["O", 0.6258, 0.3149, 0.5127], ["O", 0.4049, 0.4087, 0.9008], ["Mg", 0.1252, 0.9322, 0.6237], ["Mg", 0.4181, 0.249, 0.9898], ["O", 0.6845, 0.8058, 0.8742], ["Mg", 0.9472, 0.0127, 0.2361], ["Mg", 0.1413, 0.1793, 0.0188], ["O", 0.5941, 0.1557, 0.9864], ["O", 0.2451, 0.5959, 0.8123], ["N", 0.0126, 0.4913, 0.926], ["Mg", 0.2418, 0.4987, 0.6559], ["O", 0.1221, 0.9525, 0.2275], ["Mg", 0.7616, 0.4859, 0.1753], ["O", 0.9137, 0.1455, 0.3762], ["Mg", 0.3416, 0.2904, 0.7296], ["O", 0.7655, 0.5972, 0.3382], ["Mg", 0.1658, 0.9908, 0.3879], ["Ti", 0.1846, 0.4261, 0.3596], ["O", 0.6542, 0.1054, 0.2324], ["O", 0.0981, 0.7661, 0.6769], ["Mg", 0.7707, 0.0069, 0.7034], ["O", 0.2596, 0.8844, 0.028], ["N", 0.8179, 0.641, 0.0349], ["O", 0.8239, 0.0864, 0.8515], ["N", 0.6157, 0.2392, 0.751], ["Mg", 0.0064, 0.2602, 0.2837], ["Mg", 0.4482, 0.3655, 0.4979], ["Ti", 0.9985, 0.3634, 0.0398], ["Ti", 0.7848, 0.5028, 0.9066], ["Mg", 0.0853, 0.8887, 0.0265], ["O", 0.1485, 0.8353, 0.4598], ["O", 0.8654, 0.6795, 0.7652], ["O", 0.0178, 0.4098, 0.3705], ["Mg", 0.7643, 0.25, 0.8783], ["Mg", 0.3731, 0.0219, 0.5896], ["Ti", 0.59, 0.9055, 0.5435], ["O", 0.9762, 0.2477, 0.6434], ["Mg", 0.4868, 0.6, 0.583], ["Ti", 0.5319, 0.1024, 0.8395], ["N", 0.5683, 0.008, 0.6918], ["Mg", 0.7825, 0.3094, 0.6308], ["Mg", 0.4801, 0.1102, 0.3165], ["Mg", 0.2266, 0.4484, 0.913], ["O", 0.2773, 0.9405, 0.7106], ["O", 0.4237, 0.2709, 0.3476], ["Mg", 0.9557, 0.5758, 0.3343], ["O", 0.0554, 0.522, 0.6443], ["Mg", 0.5527, 0.4098, 0.7799], ["O", 0.6061, 0.8088, 0.3967], ["Mg", 0.5355, 0.8557, 0.8115], ["O", 0.9996, 0.704, 0.202], ["Ti", 0.0066, 0.3742, 0.7938], ["N", 0.6501, 0.8331, 0.1519], ["N", 0.9388, 0.6866, 0.5014], ["Ti", 0.097, 0.6835, 0.527], ["O", 0.7656, 0.1409, 0.5732], ["Mg", 0.9189, 0.0809, 0.9975], ["O", 0.9454, 0.4696, 0.1622], ["Mg", 0.6489, 0.2569, 0.1301], ["O", 0.4115, 0.1969, 0.5877], ["O", 0.8375, 0.4256, 0.516], ["O", 0.1801, 0.2635, 0.304], ["Mg", 0.1439, 0.7693, 0.2855], ["Mg", 0.9958, 0.1093, 0.7872], ["O", 0.9843, 0.1799, 0.1309], ["Mg", 0.338, 0.6121, 0.3743], ["Mg", 0.5622, 0.9889, 0.0769], ["O", 0.3266, 0.7517, 0.2699], ["O", 0.0301, 0.7398, 0.9503], ["Ti", 0.9766, 0.6184, 0.0571], ["O", 0.5877, 0.0411, 0.449], ["N", 0.9521, 0.9873, 0.6505], ["O", 0.4728, 0.9637, 0.9241], ["O", 0.4857, 0.3369, 0.1194], ["N", 0.8337, 0.4081, 0.7716], ["O", 0.311, 0.4696, 0.2648], ["O", 0.0995, 0.0393, 0.9182], ["O", 0.5992, 0.5545, 0.1571], ["O", 0.1835, 0.3539, 0.7666], ["O", 0.4332, 0.8606, 0.5368], ["Mg", 0.8535, 0.7866, 0.9143], ["Mg", 0.7348, 0.2032, 0.3765], ["O", 0.1635, 0.3552, 0.0576], ["Mg", 0.6813, 0.6826, 0.7437], ["Mg", 0.4142, 0.6074, 0.8438], ["Mg", 0.3197, 0.7732, 0.6574], ["O", 0.3004, 0.1589, 0.085], ["O", 0.4848, 0.7158, 0.7228], ["O", 0.2378, 0.379, 0.5065], ["Mg", 0.2748, 0.2043, 0.4456], ["Mg", 0.5161, 0.4197, 0.2679], ["O", 0.913, 0.9249, 0.0669], ["O", 0.445, 0.9705, 0.2099], ["O", 0.123, 0.0966, 0.5161], ["O", 0.7351, 0.8433, 0.6052], ["O", 0.1444, 0.6004, 0.3763], ["Ti", 0.6871, 0.4877, 0.4502], ["O", 0.3302, 0.0378, 0.4072], ["Ti", 0.6751, 0.9323, 0.284], ["Ti", 0.5898, 0.1717, 0.6021], ["Mg", 0.2847, 0.9873, 0.8834], ["Mg", 0.8393, 0.7977, 0.1667], ["O", 0.6788, 0.5837, 0.5902], ["N", 0.6303, 0.542, 0.873], ["Mg", 0.6307, 0.699, 0.0186], ["N", 0.5222, 0.5323, 0.4127], ["Mg", 0.0106, 0.3874, 0.5383], ["O", 0.428, 0.4429, 0.6608], ["Mg", 0.5054, 0.492, 0.0282], ["Mg", 0.2824, 0.0028, 0.1547], ["Mg", 0.0736, 0.6469, 0.8045], ["Mg", 0.8678, 0.5581, 0.6336], ["N", 0.9866, 0.2557, 0.9053], ["O", 0.7674, 0.367, 0.0189], ["O", 0.3785, 0.1584, 0.8396], ["O", 0.4515, 0.6657, 0.9999], ["O", 0.6978, 0.3546, 0.2821], ["Mg", 0.3722, 0.7763, 0.1001], ["N", 0.8283, 0.8995, 0.3198], ["Mg", 0.915, 0.804, 0.6462], ["O", 0.3031, 0.6349, 0.552], ["Mg", 0.3163, 0.2996, 0.1963], ["Mg", 0.6038, 0.6716, 0.2816], ["Ti", 0.9561, 0.1136, 0.5419]]}, "structure_after_r2scan": {"lattice_angstrom": [[10.905, -0.292, 0.285], [-0.292, 10.973, 0.44], [0.285, 0.44, 11.271]], "sites_fractional": [["Mg", 0.3546, 0.8614, 0.3832], ["Mg", 0.7674, 0.7474, 0.4465], ["O", 0.6426, 0.3425, 0.5351], ["O", 0.3892, 0.4128, 0.9068], ["Mg", 0.1251, 0.9045, 0.7895], ["Mg", 0.4458, 0.2542, 0.9738], ["O", 0.6909, 0.8277, 0.8509], ["Mg", 0.8957, 0.0321, 0.1937], ["Mg", 0.1669, 0.2024, 0.9439], ["O", 0.598, 0.1638, 0.9953], ["O", 0.2589, 0.6056, 0.7831], ["N", 0.0133, 0.5, 0.9076], ["Mg", 0.2544, 0.5025, 0.6409], ["O", 0.0702, 0.0256, 0.2253], ["Mg", 0.7573, 0.5124, 0.1478], ["O", 0.9839, 0.0742, 0.4607], ["Mg", 0.3749, 0.3041, 0.7479], ["O", 0.779, 0.6194, 0.3069], ["Mg", 0.1033, 0.9658, 0.3912], ["Ti", 0.1883, 0.4009, 0.3323], ["O", 0.6829, 0.0825, 0.1857], ["O", 0.1192, 0.7843, 0.6502], ["Mg", 0.7545, 0.9808, 0.7257], ["O", 0.2479, 0.8795, 0.103], ["N", 0.8225, 0.654, 0.0136], ["O", 0.7567, 0.0812, 0.8609], ["N", 0.598, 0.2458, 0.7557], ["Mg", 0.0308, 0.194, 0.2967], ["Mg", 0.4565, 0.3672, 0.5009], ["Ti", 0.971, 0.3449, 0.0557], ["Ti", 0.7929, 0.5218, 0.8763], ["Mg", 0.072, 0.8994, 0.061], ["O", 0.1759, 0.8128, 0.3865], ["O", 0.8697, 0.6769, 0.7533], ["O", 0.0222, 0.3597, 0.3551], ["Mg", 0.7561, 0.2627, 0.8748], ["Mg", 0.3503, 0.0404, 0.6777], ["Ti", 0.554, 0.8993, 0.5613], ["O", 0.9923, 0.2678, 0.6367], ["Mg", 0.5068, 0.629, 0.5448], ["Ti", 0.5567, 0.0938, 0.8429], ["N", 0.5574, 0.0068, 0.7034], ["Mg", 0.82, 0.3078, 0.5938], ["Mg", 0.4616, 0.1032, 0.369], ["Mg", 0.2153, 0.463, 0.9078], ["O", 0.3071, 0.8944, 0.7921], ["O", 0.4349, 0.2724, 0.3618], ["Mg", 0.9513, 0.5335, 0.3223], ["O", 0.0704, 0.5349, 0.6281], ["Mg", 0.628, 0.439, 0.6939], ["O", 0.5749, 0.7948, 0.4229], ["Mg", 0.4888, 0.8375, 0.8353], ["O", 0.0176, 0.7334, 0.1587], ["Ti", 0.0043, 0.3684, 0.7933], ["N", 0.637, 0.832, 0.1492], ["N", 0.946, 0.7162, 0.492], ["Ti", 0.1033, 0.6927, 0.5031], ["O", 0.7692, 0.1348, 0.5917], ["Mg", 0.726, 0.0132, 0.0244], ["O", 0.9496, 0.4891, 0.1494], ["Mg", 0.6659, 0.2652, 0.1385], ["O", 0.4179, 0.1999, 0.5904], ["O", 0.8648, 0.4543, 0.4828], ["O", 0.2032, 0.2442, 0.2913], ["Mg", 0.1808, 0.7376, 0.2355], ["Mg", 0.9473, 0.0646, 0.8886], ["O", 0.9195, 0.2183, 0.1649], ["Mg", 0.335, 0.5877, 0.3733], ["Mg", 0.5085, 0.0368, 0.1069], ["O", 0.3737, 0.7244, 0.2576], ["O", 0.0466, 0.7666, 0.9117], ["Ti", 0.9839, 0.6286, 0.0291], ["O", 0.6028, 0.0411, 0.4584], ["N", 0.9522, 0.9736, 0.7299], ["O", 0.4779, 0.9506, 0.9664], ["O", 0.4932, 0.3356, 0.1112], ["N", 0.8298, 0.4103, 0.75], ["O", 0.314, 0.4696, 0.2306], ["O", 0.1241, 0.0279, 0.9206], ["O", 0.5891, 0.5713, 0.1364], ["O", 0.1884, 0.3423, 0.7826], ["O", 0.3914, 0.9092, 0.5515], ["Mg", 0.8666, 0.8022, 0.8858], ["Mg", 0.7976, 0.017, 0.4673], ["O", 0.148, 0.3426, 0.0518], ["Mg", 0.6858, 0.7093, 0.7205], ["Mg", 0.4381, 0.5809, 0.8057], ["Mg", 0.3063, 0.7657, 0.6678], ["O", 0.312, 0.1481, 0.0663], ["O", 0.5052, 0.7403, 0.6858], ["O", 0.2393, 0.3854, 0.4897], ["Mg", 0.2741, 0.1943, 0.4646], ["Mg", 0.5006, 0.4184, 0.2556], ["O", 0.8913, 0.9476, 0.0401], ["O", 0.4558, 0.9763, 0.2608], ["O", 0.1818, 0.0906, 0.6201], ["O", 0.7464, 0.8662, 0.5904], ["O", 0.1338, 0.5766, 0.3632], ["Ti", 0.6908, 0.4769, 0.4074], ["O", 0.2753, 0.041, 0.3842], ["Ti", 0.6453, 0.9256, 0.2777], ["Ti", 0.5979, 0.1738, 0.6072], ["Mg", 0.3018, 0.993, 0.945], ["Mg", 0.8312, 0.7756, 0.1863], ["O", 0.6897, 0.5989, 0.5761], ["N", 0.634, 0.5458, 0.8463], ["Mg", 0.6386, 0.7157, 0.0044], ["N", 0.5262, 0.5274, 0.3972], ["Mg", 0.0428, 0.4064, 0.521], ["O", 0.4413, 0.4619, 0.6557], ["Mg", 0.5053, 0.5003, 0.0108], ["Mg", 0.2546, 0.0363, 0.2054], ["Mg", 0.0758, 0.6438, 0.7776], ["Mg", 0.8716, 0.5664, 0.6125], ["N", 0.9649, 0.2472, 0.9115], ["O", 0.774, 0.3835, 0.0127], ["O", 0.3827, 0.1437, 0.8409], ["O", 0.4582, 0.6872, 0.9564], ["O", 0.6921, 0.3832, 0.2768], ["Mg", 0.4045, 0.7912, 0.0878], ["N", 0.807, 0.9078, 0.3217], ["Mg", 0.9326, 0.82, 0.6336], ["O", 0.317, 0.6526, 0.5301], ["Mg", 0.3037, 0.3056, 0.1485], ["Mg", 0.5577, 0.6788, 0.2655], ["Ti", 0.0199, 0.1026, 0.6184]]}, "run_times": ["r²SCAN and HSE06 on the channel's crystal in our DFT code (8 atoms): 64 s on 16 vCPUs (AMD EPYC).", "melt, quench and vibrations of the glass with PET-MAD, 6 runs (126 atoms): 1,205 to 3,466 s each on 4 vCPUs (AMD EPYC, Intel Xeon).", "r²SCAN relaxation of the glass in our DFT code, 6 runs (126 atoms): 212 to 1,013 s each on 16 vCPUs (AMD EPYC, Intel Xeon).", "levels of the glass in our DFT code, once with HSE06 and twice with dielectric-dependent PBE0, 6 runs (126 atoms): 487 to 698 s each on 16 vCPUs (AMD EPYC, Intel Xeon).", "melt and quench of the insulator on the channel with PET-MAD, 10 runs (289 atoms): 868 to 2,065 s each on 16 vCPUs (AMD EPYC, Intel Xeon).", "r²SCAN relaxation of the stack in our DFT code, 10 runs (289 atoms): 389 to 1,651 s each on 16 vCPUs (AMD EPYC, Intel Xeon)."]}